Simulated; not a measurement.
{"formula": "CsPbSbBr6", "space_group": "P312", "property": "relaxed structure and formation energy", "method": {"name": "r²SCAN+rVV10", "program": "dft"}, "notes": ["A learned potential took the relaxation's first steps, and DFT finished it. No distortion of lower symmetry was looked for, except any that an order of spins or orbitals brings, so the crystal may be unstable against one.", "The values with spin–orbit coupling rest on a further run, with no atom moved. All the others leave it out. In our tests on four compounds of Pb, formation energies lay 0.12 eV per atom below measured enthalpies on average without the coupling, and 0.03 below with it.", "The hull is built from a list of measured and predicted phases of these elements, in the same method. Most of those were relaxed by a learned potential and then loosely by DFT, which in a few left the potential's cell as it was.", "Without spin–orbit coupling, which lowers free atoms of Tl, Pb, Bi and Po, the cohesive energy is too high.", "The formation energy is relative to bcc Cs, fcc Pb, rhombohedral Sb and solid Br₂.", "Our list of phases has no other structure of this formula, so none was compared.", "Without spin–orbit coupling, the gap in r²SCAN+rVV10 of a halide of Tl or Pb is typically about 10% too narrow.", "With spin–orbit coupling a gap in r²SCAN+rVV10 is usually too narrow, so it needn't be nearer the real one than the gap without."], "values": {"formation_energy_eV_per_atom": -1.076, "energy_above_hull_meV_per_atom": 73, "cohesive_energy_eV_per_atom": 2.81, "band_gap_eV": 3.07, "gap_is_direct": true, "least_direct_gap_eV": 3.07, "density_g_per_cm3": 4.18, "volume_Å3_per_atom": 41.55, "magnetic_order": "none", "formation_energy_with_spin_orbit_eV_per_atom": -1.039, "band_gap_with_spin_orbit_eV": 2.71, "least_direct_gap_with_spin_orbit_eV": 2.73, "dimensions_of_bonding": 3, "is_polar": false, "nearest_neighbours_Å": {"Sb–Br": 2.82, "Pb–Br": 3.02, "Cs–Br": 3.55}, "neighbours": {"Cs": "6 Br at 3.55 Å [CsBr₆ octahedron, angles 86 to 93°]", "Pb": "6 Br at 3.02 Å [PbBr₆ octahedron, angles 79 to 100°]", "Sb": "6 Br at 2.82 Å [SbBr₆ octahedron, angles 86 to 100°]", "Br": "1 Sb at 2.82 Å, 1 Pb at 3.02 Å (Sb–Br–Pb 97°) and 1 Cs at 3.55 Å"}, "lowest_mixture_of_other_formulas": [{"formula": "Cs3Sb2Br9", "space_group": "P-3m1", "share_of_atoms": 0.389, "formation_energy_eV_per_atom": -1.349, "structure_is_from": "the Materials Project"}, {"formula": "PbBr2", "space_group": "Pnma", "share_of_atoms": 0.333, "formation_energy_eV_per_atom": -1.055, "structure_is_from": "the Materials Project"}, {"formula": "CsSb2Br7", "space_group": "P-1", "share_of_atoms": 0.278, "formation_energy_eV_per_atom": -0.985, "structure_is_by_analogy": true}], "energy_above_that_mixture_meV_per_atom": 73}, "structure": {"cell": {"a": 7.604, "c": 7.468}, "sites": [["Cs", "1a", 0, 0, 0], ["Pb", "1d", "1/3", "2/3", 0.5], ["Sb", "1f", "2/3", "1/3", 0.5], ["Br", "6l", 0.3925, 0.0205, 0.7285]], "relaxed_in": "r²SCAN+rVV10", "before_relaxation": {"source": "a guess, made by putting other elements into a known structure and scaling its cell", "space_group": "P312", "cell": {"a": 7.748, "c": 7.876}, "sites": [["Cs", "1a", 0, 0, 0], ["Pb", "1d", "1/3", "2/3", 0.5], ["Sb", "1f", "2/3", "1/3", 0.5], ["Br", "6l", 0.3855, 0.0179, 0.7117]]}}, "notes_on_the_results": {"notes": ["Through its 6 Br, Pb shares edges with 3 Sb. Through its 6 Br, Sb shares edges with 3 Pb. That count leaves out Cs.", "No moments survive from a start with parallel spins.", "The band gap is direct, at A. The valence bands are as high at a point near k = (0.24, 0.24, 0.44), to within 0.01 eV. Here k is in the reciprocal axes of the conventional cell."], "on_the_method": {"known_error": "On compounds with a large volume per atom in our tests, it missed measured formation enthalpies by 0.06 eV per atom and volumes by 1.7% on average. Its competing phases and elements may have used any of our builds. Put on one zero, their energies agreed within 0.13 meV per atom in nine of ten, but about one magnetic run in fifty ended in another state."}}, "run_times": {"relaxation_and_ground_state": ["The learned potential PET-MAD, first guess at the structure, which DFT may not use (9 atoms): 15 s on 4 vCPUs (AMD EPYC).", "r²SCAN+rVV10 single point, 2 runs (9 atoms, 3×3×3 k-mesh): 8 s and 18 s (spin-polarised) on 4 vCPUs (Intel Xeon).", "r²SCAN+rVV10 relaxation, 2 runs (9 atoms, 3×3×3 k-mesh): 13 s (2 steps) and 32 s (9 steps) on 4 vCPUs (Intel Xeon).", "r²SCAN+rVV10 relaxation (9 atoms, 5×5×5 k-mesh, 2 steps): 6 s on 16 vCPUs (Intel Xeon).", "r²SCAN+rVV10 single point with band energies, 2 runs (9 atoms, 3×3×3 k-mesh): 22 s (bands at 40 k-points) and 31 s (bands at 15 k-points) on 4 vCPUs (Intel Xeon).", "r²SCAN+rVV10+SOC single point with band energies, 2 runs (9 atoms, 3×3×3 k-mesh): 14 s (with a search for the band edges over many further k-points) and 17 s (bands at 11 k-points) on 16 vCPUs (Intel Xeon).", "Together these used 19 vCPU-minutes."]}}